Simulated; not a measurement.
{"material": "amorphous SiO₂/largely crystalline HfO₂ with an oxide layer of 75% P and 25% Pr", "family": "dipole layers between amorphous silica and largely crystalline hafnia", "design": {"dopant": "P", "codopant": "Pr", "share": 25}, "added_cations_1e14_per_cm2": {"P": 5.44, "Pr": 1.81}, "method": "Learned potentials made this structure. NEP89 quenched the two films, and PET-MAD relaxed them, and then, with every mass set to 25 u, melted the middle of the stack at 5000 K, held it at 3200 K for 4.5 ps, cooled it to 1400 K in 9 ps and then to 100 K, and relaxed it. r²SCAN in our DFT code at 500 eV (PAW, Γ point, dipole correction) then relaxed it for up to 12 steps, towards 0.12 eV/Å. Atoms tagged 0 stayed where the potentials put them, and those tagged 2 moved as one body. The undoped stacks' and crystalline oxides' values were calculated beforehand in our DFT code, with the same PAW files. A threshold shift is the vacuum step of a blank, which is the same stack with a layer of HfO₂, less this stack's. The learned potential is poor for open 4f shells, so it melted La in place of Pr, and only the DFT relaxation tells the two apart. There Pr is trivalent, with its 4f electrons held in the core, so their levels are left out of the gap. In trials with P alone, no chain of bonds joined the silica to the hafnia in 3 of 16 cells. The shift of such a cell is that of two separate faces with the oxide between them, and not of a bonded gate stack.", "check_against_measurements": "This method missed its check: for six elements, differences between mean shifts were 0.32 V off, where 0.25 was allowed and predicting no change gives 0.44. That supports a large change's direction, and not its size. The other quantities are unchecked. No measured shift was compared for P. No measured shift was compared for Pr.", "limits": "There is no silicon channel, gate metal or fixed charge, and the layer was put at the interface by hand. The potentials have no explicit long-range electrostatics. PET-MAD's energies favour large dipoles more than r²SCAN's do, so it probably exaggerates differences between layers. The slab's free faces can set its gap. The melt's height is fixed by an assumed volume for each oxide, which the added thickness mostly repeats.", "note": "This is one small glass. Its step scatters from glass to glass by 0.6 to 1.2 V, depending on the layer, so only the mean of many is a prediction. A state's shares are as our DFT code divides it among the atoms, and another division would give other shares.", "caution": "Some of these results are doubtful; see the notes after them.", "zero_of_the_shifts": "The blank only adds HfO₂ to HfO₂, which should shift nothing, yet its vacuum step lies 0.26 ± 0.05 V from that of the stack with no layer, for an unknown cause. So the zero of these shifts is unsure by about that much, and those from the blank were mostly more negative than the measured ones.", "threshold_shift_of_all_cells_V": {"mean": -0.481, "standard_error": 0.098, "cells": 127, "mean_from_the_stack_with_no_layer": -0.208}, "r2SCAN": {"vacuum_step_hafnia_less_silica_eV": -3.017, "slab_gap_eV": 2.714, "highest_filled_state_shares": {"O": 0.94, "Si": 0.01, "Hf": 0.0, "P": 0.05, "Pr": 0.01}, "lowest_empty_state_shares": {"O": 0.39, "Si": 0.0, "Hf": 0.61, "P": 0.0, "Pr": 0.0}, "threshold_shift_V": 1.493, "largest_force_left_eV_per_angstrom": 0.067, "dopants": {"P": {"effective_coordination_number": 3.86, "oxygen_bond_angstrom": 1.535, "share_of_its_oxygens_on_Si": 0.14, "share_of_its_oxygens_on_Hf": 0.5}, "Pr": {"effective_coordination_number": 5.59, "oxygen_bond_angstrom": 2.446, "share_of_its_oxygens_on_Si": 0.5, "share_of_its_oxygens_on_Hf": 0.17}}, "Si_O_Si_bridges": 46, "oxygens_on_one_Si": 5, "O_O_bonds": 0}, "structure_from_the_learned_potentials": {"cell_angstrom": [10.5, 10.5, 30.0], "elements": "O Si Si O O O Si O O O O Si O Si Si O Si Si O O O Si Si O O O O O O O O O Si O O O Si Si O O O Si O O O O Si O Si O Si O O O O Si O O Si Si O O Si Si O O Si O Si O O O Hf O O Hf O O Hf O O O Hf Hf Hf O O Hf O O Hf O O Hf O O O Hf O O O O O O Hf Hf O O O O O O O O O O O Hf Hf O O O O O O Hf Hf O O Hf O O Hf Hf Hf O O O O Hf O Hf Hf Hf O O O O O O O P O P O P O P O P O O P O O Pr O O Pr O", "tags": "11011110011110101111101110110111100101000000001100000110011111001001000012212211222112212211122211111112211121121222122111212212221122222111122111111111111111111111111111", "positions_angstrom": [[1.237, 2.335, 9.727], [1.559, 7.836, 9.354], [0.545, 3.571, 8.849], [0.601, 2.163, 12.489], [0.352, 4.742, 9.906], [9.082, 4.635, 11.468], [4.539, 2.441, 11.578], [4.433, 6.752, 5.262], [5.133, 9.379, 5.758], [9.042, 8.468, 12.684], [4.864, 5.494, 9.502], [9.966, 5.902, 10.64], [9.059, 0.544, 13.163], [8.955, 9.348, 6.898], [5.27, 10.11, 12.022], [5.259, 4.156, 5.318], [10.432, 7.693, 13.072], [8.372, 9.881, 12.264], [1.261, 8.657, 12.821], [5.467, 10.047, 10.41], [4.97, 2.056, 10.036], [8.358, 6.497, 8.152], [2.402, 9.339, 11.845], [7.091, 4.997, 13.477], [2.973, 2.822, 11.612], [4.256, 7.725, 7.699], [8.642, 6.356, 9.729], [0.104, 6.314, 12.2], [6.817, 6.023, 8.076], [4.901, 1.123, 12.453], [3.717, 2.696, 17.491], [6.757, 9.697, 12.605], [5.743, 0.769, 9.379], [9.848, 2.943, 7.874], [9.446, 10.3, 8.112], [3.945, 9.236, 12.447], [4.066, 5.213, 5.696], [1.662, 1.93, 11.264], [5.896, 3.523, 7.728], [5.955, 1.586, 5.803], [10.474, 4.151, 5.585], [6.244, 3.152, 6.182], [1.408, 8.662, 7.935], [2.59, 8.597, 5.695], [10.284, 9.016, 5.973], [8.441, 7.936, 7.472], [8.245, 3.412, 10.872], [8.733, 10.118, 10.698], [6.064, 0.06, 6.416], [7.864, 3.404, 5.996], [1.165, 8.214, 6.402], [2.559, 4.74, 5.248], [1.379, 4.453, 7.751], [9.144, 2.141, 10.236], [2.048, 0.382, 11.499], [1.242, 4.994, 6.2], [0.971, 6.608, 6.231], [2.468, 6.51, 9.183], [10.173, 1.579, 13.72], [8.781, 0.674, 9.453], [7.284, 1.102, 9.107], [7.107, 3.99, 9.866], [9.262, 3.897, 6.66], [3.867, 6.323, 8.489], [2.44, 8.709, 10.38], [5.434, 0.229, 7.916], [4.122, 8.143, 6.101], [0.214, 7.354, 10.017], [6.134, 4.733, 8.789], [9.126, 5.378, 7.302], [7.634, 10.082, 6.259], [3.843, 5.244, 7.295], [3.952, 2.284, 19.487], [5.56, 7.721, 22.935], [5.558, 10.444, 22.742], [0.363, 2.381, 19.254], [9.059, 7.72, 22.934], [7.311, 5.234, 24.696], [0.527, 8.243, 18.69], [0.332, 3.924, 20.6], [9.062, 10.444, 22.742], [0.309, 2.793, 24.746], [9.059, 3.941, 24.323], [9.315, 5.434, 20.512], [7.112, 1.957, 18.883], [3.808, 5.235, 24.697], [9.057, 2.47, 22.934], [3.767, 7.732, 19.238], [3.808, 8.043, 24.749], [7.309, 2.793, 24.752], [9.046, 10.372, 20.622], [0.284, 9.167, 20.46], [7.503, 8.949, 20.553], [9.061, 9.19, 24.325], [0.31, 8.042, 24.748], [0.31, 10.485, 24.699], [5.564, 8.74, 19.022], [1.972, 5.212, 20.52], [7.323, 6.033, 20.857], [0.752, 9.357, 16.822], [9.017, 1.564, 19.368], [3.847, 1.077, 21.149], [2.298, 9.181, 18.937], [0.308, 5.235, 24.697], [2.06, 3.94, 24.323], [7.133, 7.412, 19.075], [3.709, 6.396, 21.035], [1.836, 6.662, 19.086], [7.309, 10.483, 24.699], [3.831, 9.065, 20.876], [3.596, 3.921, 20.605], [9.061, 5.194, 22.739], [2.115, 1.385, 19.331], [2.06, 10.443, 22.742], [5.56, 5.195, 22.74], [5.56, 2.47, 22.936], [7.234, 1.014, 21.003], [5.56, 3.941, 24.324], [7.309, 6.606, 23.223], [1.863, 3.628, 15.978], [9.213, 9.59, 18.518], [3.635, 7.546, 17.162], [2.06, 2.469, 22.934], [7.411, 5.728, 17.692], [3.81, 2.794, 24.749], [3.809, 1.354, 23.225], [5.361, 5.056, 20.648], [7.31, 8.042, 24.75], [2.058, 5.194, 22.74], [2.06, 9.19, 24.324], [0.38, 6.406, 21.186], [5.376, 6.302, 19.139], [0.308, 6.605, 23.222], [5.56, 9.191, 24.325], [0.308, 1.354, 23.224], [2.059, 7.721, 22.932], [3.809, 10.484, 24.7], [3.621, 5.094, 17.137], [5.928, 3.381, 19.711], [2.124, 10.3, 20.641], [9.264, 4.283, 18.71], [7.308, 1.355, 23.225], [3.809, 6.606, 23.222], [5.625, 10.053, 20.626], [0.533, 0.578, 14.869], [1.82, 3.922, 18.494], [7.514, 2.782, 12.216], [2.568, 6.273, 15.186], [7.552, 3.222, 17.354], [5.369, 0.911, 19.112], [7.638, 8.374, 17.09], [8.35, 4.528, 17.45], [10.07, 7.057, 14.533], [2.717, 3.813, 17.181], [5.133, 6.39, 15.541], [6.566, 3.555, 13.252], [0.313, 1.136, 21.054], [3.725, 6.417, 16.127], [9.764, 2.884, 14.496], [8.241, 9.762, 17.317], [9.095, 10.232, 16.089], [0.244, 1.315, 17.298], [0.163, 0.167, 16.314], [7.241, 0.339, 17.586], [5.276, 3.706, 12.298], [7.459, 6.492, 15.096], [9.123, 4.909, 16.196], [9.279, 7.001, 19.209], [0.468, 4.809, 14.399], [6.32, 2.808, 14.487]]}, "structure_after_r2SCAN": {"cell_angstrom": [10.5, 10.5, 30.0], "elements": "O Si Si O O O Si O O O O Si O Si Si O Si Si O O O Si Si O O O O O O O O O Si O O O Si Si O O O Si O O O O Si O Si O Si O O O O Si O O Si Si O O Si Si O O Si O Si O O O Hf O O Hf O O Hf O O O Hf Hf Hf O O Hf O O Hf O O Hf O O O Hf O O O O O O Hf Hf O O O O O O O O O O O Hf Hf O O O O O O Hf Hf O O Hf O O Hf Hf Hf O O O O Hf O Hf Hf Hf O O O O O O O P O P O P O P O P O O P O O Pr O O Pr O", "tags": "11011110011110101111101110110111100101000000001100000110011111001001000012212211222112212211122211111112211121121222122111212212221122222111122111111111111111111111111111", "positions_angstrom": [[1.265, 2.33, 9.651], [1.568, 7.856, 9.336], [0.545, 3.571, 8.849], [0.562, 2.418, 12.349], [0.366, 4.734, 9.92], [9.147, 4.611, 11.495], [4.526, 2.531, 11.499], [4.433, 6.752, 5.262], [5.133, 9.379, 5.758], [8.903, 8.485, 12.647], [4.866, 5.486, 9.503], [9.965, 5.933, 10.57], [9.075, 0.591, 12.866], [8.955, 9.348, 6.898], [5.211, 10.203, 12.001], [5.259, 4.156, 5.318], [10.384, 7.806, 12.996], [8.271, 9.903, 12.141], [1.154, 8.799, 12.756], [5.48, 10.137, 10.406], [4.949, 2.122, 9.968], [8.358, 6.497, 8.152], [2.345, 9.445, 11.823], [7.101, 5.048, 13.328], [2.966, 2.926, 11.534], [4.256, 7.725, 7.699], [8.604, 6.345, 9.743], [0.053, 6.445, 12.093], [6.817, 6.023, 8.076], [4.854, 1.223, 12.404], [3.656, 3.036, 16.921], [6.687, 9.756, 12.62], [5.742, 0.836, 9.342], [9.848, 2.943, 7.874], [9.446, 10.3, 8.112], [3.884, 9.336, 12.421], [4.066, 5.213, 5.696], [1.666, 2.032, 11.199], [5.896, 3.523, 7.728], [5.955, 1.586, 5.803], [10.474, 4.151, 5.585], [6.244, 3.152, 6.182], [1.408, 8.662, 7.935], [2.59, 8.597, 5.695], [10.284, 9.016, 5.973], [8.441, 7.936, 7.472], [8.271, 3.408, 10.85], [8.564, 10.048, 10.564], [6.064, 0.06, 6.416], [7.864, 3.404, 5.996], [1.165, 8.214, 6.402], [2.559, 4.74, 5.248], [1.379, 4.453, 7.751], [9.156, 2.104, 10.239], [1.982, 0.494, 11.529], [1.242, 4.994, 6.2], [0.971, 6.608, 6.231], [2.5, 6.542, 9.238], [10.1, 1.675, 13.458], [8.743, 0.682, 9.396], [7.276, 1.204, 9.038], [7.162, 4.013, 9.841], [9.262, 3.897, 6.66], [3.867, 6.323, 8.489], [2.361, 8.802, 10.37], [5.434, 0.229, 7.916], [4.122, 8.143, 6.101], [0.186, 7.347, 9.892], [6.134, 4.733, 8.789], [9.126, 5.378, 7.302], [7.634, 10.082, 6.259], [3.843, 5.244, 7.295], [3.874, 2.59, 18.895], [5.464, 8.001, 22.334], [5.462, 10.724, 22.141], [0.274, 2.659, 18.684], [8.963, 8.0, 22.333], [7.215, 5.514, 24.096], [0.414, 8.455, 18.174], [0.236, 4.216, 20.016], [8.966, 10.724, 22.142], [0.212, 3.074, 24.146], [8.963, 4.222, 23.723], [9.214, 5.713, 19.929], [7.015, 2.241, 18.292], [3.712, 5.515, 24.096], [8.961, 2.75, 22.333], [3.676, 8.028, 18.608], [3.712, 8.323, 24.148], [7.213, 3.073, 24.151], [8.948, 10.647, 20.024], [0.179, 9.465, 19.909], [7.39, 9.246, 19.994], [8.964, 9.471, 23.724], [0.214, 8.323, 24.147], [0.214, 10.765, 24.098], [5.476, 9.041, 18.425], [1.884, 5.488, 19.916], [7.221, 6.329, 20.282], [0.652, 9.46, 16.331], [8.923, 1.846, 18.779], [3.774, 1.368, 20.562], [2.177, 9.456, 18.383], [0.212, 5.515, 24.096], [1.964, 4.221, 23.722], [7.026, 7.708, 18.484], [3.614, 6.687, 20.443], [1.759, 6.927, 18.498], [7.213, 10.764, 24.098], [3.745, 9.361, 20.28], [3.511, 4.217, 20.019], [8.965, 5.474, 22.138], [2.043, 1.7, 18.784], [1.964, 10.723, 22.141], [5.464, 5.475, 22.14], [5.464, 2.75, 22.335], [7.139, 1.311, 20.419], [5.464, 4.221, 23.723], [7.213, 6.886, 22.622], [1.786, 3.922, 15.41], [9.075, 9.827, 17.978], [3.538, 7.879, 16.571], [1.964, 2.749, 22.333], [7.319, 6.05, 17.117], [3.713, 3.074, 24.149], [3.713, 1.634, 22.624], [5.27, 5.352, 20.048], [7.214, 8.322, 24.15], [1.962, 5.474, 22.14], [1.963, 9.47, 23.724], [0.286, 6.697, 20.584], [5.282, 6.595, 18.544], [0.212, 6.885, 22.622], [5.464, 9.471, 23.724], [0.212, 1.635, 22.623], [1.963, 8.001, 22.331], [3.713, 10.765, 24.099], [3.516, 5.436, 16.57], [5.856, 3.667, 19.175], [2.038, 10.584, 20.041], [9.106, 4.552, 18.162], [7.212, 1.635, 22.624], [3.713, 6.886, 22.622], [5.523, 10.348, 20.026], [0.61, 0.702, 14.459], [1.729, 4.225, 17.915], [7.487, 2.797, 12.166], [2.583, 6.594, 14.538], [7.358, 3.542, 16.812], [5.271, 1.206, 18.516], [7.515, 8.667, 16.496], [8.199, 4.808, 16.894], [10.012, 7.147, 14.418], [2.645, 4.143, 16.6], [5.124, 6.739, 15.047], [6.53, 3.624, 13.154], [0.212, 1.432, 20.468], [3.679, 6.75, 15.523], [9.551, 2.847, 14.335], [8.142, 10.036, 16.754], [9.064, 10.466, 15.569], [0.241, 1.434, 16.859], [0.141, 0.309, 15.863], [7.16, 0.629, 16.997], [5.277, 3.806, 12.167], [7.44, 6.868, 14.564], [8.992, 5.13, 15.659], [9.169, 7.272, 18.639], [0.165, 4.794, 13.915], [6.212, 2.89, 14.373]]}, "notes_on_the_results": {"known_limit": "Where our DFT code holds a lanthanide's 4f shell in the core, it uses pslibrary's PAW files with an added f projector. That projector was set by agreement with VASP, so a repeat in VASP isn't wholly independent. "}, "run_times": ["melt and quench of 2 cells with the learned potential PET-MAD, 64 runs (170 atoms): 2,153 to 7,219 s each on 4 vCPUs (AMD EPYC, Intel Xeon).", "r²SCAN relaxation in our DFT code, 128 runs (170 atoms): 154 to 1,458 s each on 16 vCPUs (AMD EPYC, Intel Xeon).", "HSE06 single point in our DFT code, 4 runs (170 atoms): 589 to 889 s each on 16 vCPUs (AMD EPYC, Intel Xeon)."]}